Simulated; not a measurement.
{"formula": "Sn3TeSe8", "space_group": "R-3m", "property": "point defect", "of": {"defect": "Te on Sn's site"}, "method": {"name": "r²SCAN+rVV10 supercell at one k-point, searched from several starting structures in PBEsol, corrected for its size, and set against HSE06's band edges", "program": "VASP 6.6.1, with our DFT code for the band edges and the permittivity, and pydefect 0.10.1 for the correction", "known_error": "This sort of defect wasn't checked systematically, but donors' levels deeper than 0.1 eV were 0.4 eV from measured ones on average, and anion vacancies' 0.6 eV; formation energies were 0.5 eV off for Schottky and Frenkel pairs, nearly all in halides, and a like calculation of neutral oxygen vacancies was 0.8 eV off; those tests had no host whose gap r²SCAN closes."}, "notes": ["Only the nearest neighbours are listed, so longer bonds may be left out."], "caution": "Some of these results are doubtful; see the notes after them.", "structure": {"cell": {"a": 7.705, "c": 18.905}, "sites": [["Sn", "9d", 0.5, 0, 0.5], ["Te", "3b", 0, 0, 0.5], ["Se", "6c", 0, 0, 0.2492], ["Se", "18h", 0.1618, 0.8382, 0.0815]], "relaxed_in": "r²SCAN+rVV10", "starting_structure": "a calculated one from the Alexandria database"}, "values": {"host_band_gap_eV": 0.3, "stable_charges": [0], "further_charges_may_be_stable": true, "transition_levels": [], "formation_energy_with_fermi_level_at_valence_band_top_eV": {"0": -0.14}, "formation_energy_with_fermi_level_in_mid_gap_eV": -0.14, "growth_for_these_energies": {"favours_the_defect": "most", "chemical_potentials_from_elements_at_0_K_eV": {"Te": -0.04, "Sn": -1.33}, "in_equilibrium_with": ["the phases into which the crystal would decompose, in its place", "solid SnSe₂ from the Materials Project", "solid TeSe₂ from the Materials Project"]}}, "ground_state": {"method": "r²SCAN+rVV10", "program": "our DFT code", "energy_above_hull_meV_per_atom": 14, "magnetic_order": "none"}, "notes_on_the_results": {"notes": ["Its formation energy is below zero at every Fermi level, so either the crystal takes up this defect in bulk, or a competing phase that would limit it isn't listed.", "Charges from +2 to 0 were calculated, in a supercell of 48 atoms whose images lie 10.9 Å apart. There, at one mean-value k-point, away from Γ, VASP relaxed eleven defect structures with PBEsol, and then, with r²SCAN+rVV10, the best at each charge that the defect held. A relaxation stops, often at its first step in the second functional, once it is predicted to gain under 4 meV more in the first or 8 meV in the second, and that gain is counted. One that runs out of steps may have up to 50 meV left. The size correction (after Kumagai and Oba) uses a static permittivity of 7 to 35 by axis, from our DFT code's perturbation theory with r²SCAN. That functional gives this crystal next to no gap, so the permittivity is a rough one, from a coarse k-mesh that avoids the points of high symmetry. Of two sites it is on the one that is lowest at a charge of +2, by 0.13 eV in PBEsol. Its other charges were started only there, and on another site its levels may differ.", "Aligned by the mean electrostatic potential, HSE06's valence-band top lies 0.13 eV below r²SCAN+rVV10's, and its conduction-band bottom 0.17 eV above r²SCAN+rVV10's, whose gap is 0.01 eV with the supercell's settings. Since its bands meet or nearly do, r²SCAN+rVV10's edges needn't be the same states as HSE06's, so whatever rests on them is rough. Spin–orbit coupling is left out, and may narrow that gap by up to a few tenths of an eV. Unless it is said below, a deep level stays put while those edges move, so its depth changes by that edge's shift.", "The defect is neutral at every Fermi level, with no level in the gap.", "At a charge of 0, it has 6 Se at 2.80 to 2.83 Å, where Sn had 6 Se at 2.72 Å.", "These energies put the crystal 14 meV per atom above its competing phases of other formulas, which is within the functional's error, so it is taken as level with them, which narrows the chemical potentials' range or fixes them.", "No run was made at a negative charge, since the search stops where PBEsol shows no level of the defect's own for more electrons, so such a state isn't ruled out.", "The remaining notes are on the crystal's structure and ground state.", "The crystal's relaxation began in space group C2/m with 12 atoms in the primitive cell, and ended within 0.03 Å of the higher symmetry of space group R-3m.", "The ground state's bands, in r²SCAN+rVV10, touch or overlap only slightly, and that functional can close a real gap."]}, "run_times": {"this_property": ["Our DFT code, r²SCAN single point, 2 runs (12 atoms): 13 s (3×3×3 k-mesh) and 33 s (5×5×5 k-mesh) on 4 vCPUs (Intel Xeon).", "Our DFT code, r²SCAN single point (12 atoms, 300 k-points): 24 s on 16 vCPUs (Intel Xeon).", "Our DFT code, r²SCAN single point with band energies, 3 runs (12 atoms, 5×5×5 k-mesh): from 11 s (bands at 30 k-points) to 26 s (bands at 240 k-points) on 16 vCPUs (Intel Xeon), summing to 50 s.", "Our DFT code, r²SCAN single point with band energies (12 atoms, 4×4×4 k-mesh, bands at 4 k-points): 20 s on 4 vCPUs (Intel Xeon).", "Our DFT code, HSE06 single point with band energies (12 atoms, 48 k-points, bands at 2 k-points): 3.5 min on 16 vCPUs (Intel Xeon).", "Our DFT code, r²SCAN DFPT permittivity and Born charges with their ground state (12 atoms, 3×3×3 k-mesh): 4.4 min on 16 vCPUs (Intel Xeon).", "Our DFT code, r²SCAN DFPT Γ-point phonons with their ground state (12 atoms, 3×3×3 k-mesh): 14 min on 16 vCPUs (Intel Xeon).", "pydefect, finite-size charge corrections, 6 runs: 2 to 3 s each on 4 vCPUs (Intel Xeon), summing to 15 s.", "Its runs, timed or not, include those on the perfect crystal, and any on an element, but not those behind its hull of competing phases."]}}